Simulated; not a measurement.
{"formula": "Rb3Ac2BiS6", "space_group": "C2/m", "property": "point defect", "of": {"defect": "Sn on Bi's site"}, "method": {"name": "HSE06 supercell at one k-point, with the atoms held where r²SCAN+rVV10 left them after a search in PBEsol, and corrected for its size", "program": "VASP 6.6.1, with our DFT code for the band gap and the permittivities, and pydefect 0.10.1 for the correction", "known_error": "Twenty donors' levels were 0.13 eV from measured ones on average, but the eight deeper than 0.1 eV were 0.3 off and the worst 1.2; it binds localised holes less deeply than our study in r²SCAN, by up to 2 eV in the widest gaps."}, "notes": ["Charges from +1 to −1 were calculated, in a supercell of 48 atoms whose images lie 11.8 Å apart. There, at one mean-value k-point, away from Γ, VASP relaxed nine defect structures with PBEsol, and then, with r²SCAN+rVV10, the best at each charge that the defect held. A relaxation stops, often at its first step in the second functional, once it is predicted to gain under 4 meV more in the first or 8 meV in the second, and that gain is counted. One that runs out of steps may have up to 50 meV left. The size correction (after Kumagai and Oba) uses a static permittivity of 9 to 22 by axis.", "Only the nearest neighbours are listed, so longer bonds may be left out.", "In such a compound of Bi, HSE06's gap may be too wide as well as too narrow, and the levels' depths err with it.", "The remaining notes are on the crystal's structure and ground state.", "Without spin–orbit coupling, the gap in r²SCAN+rVV10 of a compound of Pb, Bi or Po can be far wider than the real one, as it is in PbTe and Bi₂Te₃.", "With spin–orbit coupling a gap in r²SCAN+rVV10 is usually too narrow, so it needn't be nearer the real one than the gap without."], "structure": {"cell": {"a": 7.508, "b": 13.004, "c": 8.04, "beta": 108.14}, "sites": [["Rb", "2a", 0, 0, 0], ["Rb", "4g", 0, 0.3337, 0], ["Bi", "2d", 0, 0.5, 0.5], ["Ac", "4h", 0, 0.1667, 0.5], ["S", "4i", 0.2467, 0, 0.7055], ["S", "8j", 0.2295, 0.3391, 0.7059]], "relaxed_in": "r²SCAN+rVV10", "starting_structure": "a calculated one from the Alexandria database"}, "values": {"host_band_gap_eV": 3.76, "stable_charges": [1, -1], "transition_levels": [{"charges": "+1/-1", "above_valence_band_eV": 1.58, "below_conduction_band_eV": 2.18}]}, "ground_state": {"method": "r²SCAN+rVV10", "program": "our DFT code", "energy_above_hull_meV_per_atom": 3, "magnetic_order": "none"}, "notes_on_the_results": {"notes": ["VASP then ran HSE06 on four of the defect's structures and on the perfect cell, with the atoms held. Those are the states that were stable in r²SCAN or might become so, and the hybrid hasn't tested any other charge. The valence-band top is the perfect cell's highest level, moved by r²SCAN's step from its k-point to the true top, and the gap of 3.8 eV is HSE06's by our DFT code. These values leave out spin–orbit coupling, which narrows the ground state's gap by 0.53 eV.", "As the Fermi level rises through the gap, the defect's charge goes from +1 to −1. (+1/−1) lies 1.58 eV above the valence-band top and 2.18 eV below the conduction-band bottom. It takes more than one electron at once (negative U), and there the charge 0 lies 0.13 eV higher.", "Counting from the valence-band top, the study from r²SCAN+rVV10's energies, in the same gap, has (+1/0) at 1.49 eV; (0/−1) at 1.62 eV. That study's energy at a charge of 0 isn't plain r²SCAN's, whose self-interaction tends to spread a carrier. The trapped hole's energy is taken from its orbital, as calculated in the same structure without that carrier.", "At a charge of −1, it has 6 S at 2.94 to 3.00 Å, where Bi had 6 S at 2.88 Å. At a charge of +1, it has 6 S at 2.66 Å, where Bi had 6 S at 2.88 Å.", "With self-interaction taken out, the study in r²SCAN traps a hole 1.62 eV from the valence-band top, at a charge of 0. Methods can differ by half an eV or more on such a carrier, even on one structure."]}, "run_times": {"this_property": ["Our DFT code, r²SCAN single point, 2 runs (12 atoms): 9 s (3×3×3 k-mesh) and 23 s (5×5×5 k-mesh) on 4 vCPUs (AMD EPYC).", "Our DFT code, r²SCAN single point with band energies, 3 runs (12 atoms, 3×3×3 k-mesh): from 13 s (bands at 75 k-points) to 14 s (bands at 78 k-points) on 16 vCPUs (AMD EPYC), summing to 40 s.", "Our DFT code, r²SCAN single point with band energies (12 atoms, 63 k-points, bands at 4 k-points): 28 s on 4 vCPUs (AMD EPYC).", "Our DFT code, HSE06 single point with band energies (12 atoms, 18 k-points, bands at 6 k-points): 3.9 min on 16 vCPUs (AMD EPYC).", "Our DFT code, r²SCAN DFPT Γ-point phonons, permittivity and Born charges with their ground state (12 atoms, 3×3×3 k-mesh, 4×4×4 k-mesh for the field's response in a reduced basis, 384-point k-mesh for the sum of the electric susceptibility): 3.8 min on 16 vCPUs (AMD EPYC).", "pydefect, finite-size charge corrections, 17 runs: 1 to 3 s each on 4 vCPUs, summing to 37 s.", "Its runs, timed or not, include those on the perfect crystal, and the semilocal search for the defect's structures."]}}